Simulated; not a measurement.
{"formula": "MgV6Ge6", "space_group": "P6/mmm", "property": "optical response and colour of a metal", "method": {"name": "r²SCAN", "program": "dft", "known_error": "In our tests on 21 metals, its reflectance near 633 nm missed the measured one by 4 percentage points in the median, but by 19 to 28 in copper, TiN and AuAl₂, and in an earlier test by 38 in VN."}, "notes": ["The spectrum is that of independent particles, without local fields or spin–orbit coupling. The free electrons' damping isn't calculated, but taken as 0.1 eV. The transitions between bands are smeared by 0.1 eV, and their lifetimes, which would smooth peaks and dips, are left out.", "A reflectance is a flat surface's at normal incidence, and the colour is that of its mirror reflection in daylight. They and ε are means over polarisations. The film is free-standing and has that mean ε, and the sunlight is AM1.5G. The sphere is far smaller than the wavelength, and a value for a range is a mean over photon energy. The dip is the lowest clear local minimum from 390 to 750 nm, and its place is only rough.", "The lowest plasmon is taken as the first energy at which ε₁ rises through zero with an ε₂ under 2, or under 5 if that zero is sharp. The strongest peak of energy loss can lie far higher. Over 8 eV ε₁ often grazes zero, so the plasmon can be many eV wide, and another zero could have counted. Its energy hasn't been tested against measurement."], "values": {"unscreened_plasma_energy_of_free_electrons_eV": 2.8, "least_unscreened_plasma_energy_over_polarisations_eV": 2.15, "polarisation_of_plasmon_and_onset": "across c", "lowest_plasmon_eV": 18.84, "interband_onset_eV": null, "reflectance_percent": {"450 nm": 44, "550 nm": 46, "633 nm": 48, "650 nm": 48}, "permittivity_at_633_nm": {"ε1": 5.8, "ε2": 18}, "dip_in_reflectance": {"wavelength_nm": 410, "reflectance_percent": 41}, "interband_ε2": {"0.5 eV": 72, "0.75 eV": 58, "1 eV": 32, "1.25 eV": 26, "1.5 eV": 22, "2 eV": 18, "3 eV": 12, "5 eV": 17}, "colour_CIELAB": {"L*": 74, "a*": -1, "b*": 3, "C*": 3}, "sunlight_absorbed_by_an_opaque_piece_percent": 46, "daylight_through_a_10_nm_film_percent": 25, "width_of_hyperbolic_range_eV": 0.0, "absorption_of_a_small_sphere_in_water_um2_per_um3": {"400 to 700 nm": 13, "700 to 1350 nm": 5.7}, "mean_interband_ε2_from_800_to_2500_nm": 40}, "structure": {"cell": {"a": 5.171, "c": 8.532}, "sites": [["Mg", "1a", 0, 0, 0], ["V", "6i", 0.5, 0, 0.2505], ["Ge", "2c", "1/3", "2/3", 0], ["Ge", "2d", "1/3", "2/3", 0.5], ["Ge", "2e", 0, 0, 0.3019]], "relaxed_in": "r²SCAN", "starting_structure": "a guess, made by putting other elements into another crystal's structure, and relaxing or resizing it with learned potentials"}, "ground_state": {"method": "r²SCAN", "program": "dft", "energy_above_hull_meV_per_atom": 72, "magnetic_order": "none"}, "notes_on_the_results": {"notes": ["The free electrons' plasma energy is 2.80 eV (3.1 across c and 2.1 along c). The plasmon is given for light polarised across c, where the crystal conducts best. That polarisation's ε₁ first rises through zero at 0.47 eV, but with an ε₂ of 97 that is too damped to count as a plasmon. The lowest zero that is sharp, or has little loss, is the plasmon at 18.84 eV.", "Up to 8 eV, the mean ε₂ of the transitions between bands has a local peak of 19 at 4.0 eV. For light polarised across c, the ε₂ of the transitions between bands is already over 1 at 0.3 eV, the lowest energy that is looked at, so no onset is given. A clear window, in which it stays under 1 just above the plasmon, is looked for only where the plasmon lies under 5 eV.", "At 633 nm, depending on the polarisation, it reflects 46% across c and 53% along c, a contrast of 7 points.", "The absorption of a small sphere of it in water has no strong, clear peak between 0.5 and 5 eV, but rises to 34 μm² per μm³ by 5 eV. The sphere's plasmon needs ε₁ near −3.5 and a small ε₂.", "From 0.49 eV to 1.70 eV, ε₁ is negative for one polarisation and positive for another, and that is the widest of several such stretches. But to count as hyperbolic it has to be larger in size than ε₂ in both, and no such range is 0.05 eV wide. Within that stretch it comes nearest at 1.06 eV, where ε is −9.7 + 30i across c and 9.4 + 30i along c."]}, "run_times": {"this_property": ["r²SCAN single point with independent-particle optics (13 atoms, 405 k-points, 178 bands, k·p interpolation between the k-points): 70 s on 4 vCPUs (AMD EPYC)."]}}